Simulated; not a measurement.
{"formula": "Ag2CuTeSe4", "space_group": "I-4", "property": "optical response and colour of a metal", "method": {"name": "r²SCAN+rVV10", "program": "dft", "known_error": "In our tests on 21 metals, its reflectance near 633 nm missed the measured one by 4 percentage points in the median, but by 19 to 28 in copper, TiN and AuAl₂, and in an earlier test by 38 in VN."}, "notes": ["The spectrum is that of independent particles, without local fields or spin–orbit coupling. The free electrons' damping isn't calculated, but taken as 0.1 eV. The transitions between bands are smeared by 0.1 eV, and their lifetimes, which would smooth peaks and dips, are left out.", "A reflectance is a flat surface's at normal incidence, and the colour is that of its mirror reflection in daylight. They and ε are means over polarisations. The film is free-standing and has that mean ε, and the sunlight is AM1.5G. The sphere is far smaller than the wavelength, and a value for a range is a mean over photon energy.", "r²SCAN+rVV10 puts the filled d bands of Ag too high, so any transitions from them begin too low, in a true metal by some tenths of an eV.", "The lowest plasmon is taken as the first energy at which ε₁ rises through zero with an ε₂ under 2, or under 5 if that zero is sharp. The strongest peak of energy loss can lie far higher. Over 8 eV ε₁ often grazes zero, so the plasmon can be many eV wide, and another zero could have counted. Its energy hasn't been tested against measurement."], "structure": {"cell": {"a": 6.025, "c": 11.402}, "sites": [["Ag", "2a", 0, 0, 0], ["Ag", "2c", 0, 0.5, 0.25], ["Cu", "2b", 0, 0, 0.5], ["Te", "2d", 0, 0.5, 0.75], ["Se", "8g", 0.2298, 0.2372, 0.3873]], "relaxed_in": "r²SCAN+rVV10", "starting_structure": "a calculated one from the Alexandria database"}, "values": {"unscreened_plasma_energy_of_free_electrons_eV": 1.89, "least_unscreened_plasma_energy_over_polarisations_eV": 1.57, "polarisation_of_plasmon_and_onset": "across c", "lowest_plasmon_eV": 14.51, "interband_onset_eV": null, "reflectance_percent": {"450 nm": 35, "550 nm": 38, "633 nm": 43, "650 nm": 44}, "permittivity_at_633_nm": {"ε1": 1.9, "ε2": 12}, "interband_ε2": {"0.5 eV": 10, "0.75 eV": 5.1, "1 eV": 6.8, "1.25 eV": 7.1, "1.5 eV": 18, "2 eV": 12, "3 eV": 6.9, "5 eV": 5.5}, "colour_CIELAB": {"L*": 68, "a*": 4, "b*": 6, "C*": 7}, "sunlight_absorbed_by_an_opaque_piece_percent": 61, "daylight_through_a_10_nm_film_percent": 42, "width_of_hyperbolic_range_eV": 0.0, "absorption_of_a_small_sphere_in_water_um2_per_um3": {"400 to 700 nm": 22, "700 to 1350 nm": 4.4}, "mean_interband_ε2_from_800_to_2500_nm": 8.6}, "ground_state": {"method": "r²SCAN+rVV10", "program": "dft", "energy_above_hull_meV_per_atom": 112, "magnetic_order": "none"}, "notes_on_the_results": {"notes": ["The free electrons' plasma energy is 1.89 eV (2.0 across c and 1.6 along c). The plasmon is given for light polarised across c, where the crystal conducts best. That polarisation's ε₁ first rises through zero at 0.57 eV, but with an ε₂ of 12 that is too damped to count as a plasmon. The lowest zero that is sharp, or has little loss, is the plasmon at 14.51 eV. By axis, the lowest plasmons are: none under 8 eV (a zero at 0.57 eV is too damped) across c and 3.15 eV (a zero at 0.49 eV is too damped) along c.", "Up to 8 eV, the mean ε₂ of the transitions between bands has local peaks of 19 at 1.6 eV and 7.4 at 6.6 eV. For light polarised across c, the ε₂ of the transitions between bands is already over 1 at 0.3 eV, the lowest energy that is looked at, so no onset is given. A clear window, in which it stays under 1 just above the plasmon, is looked for only where the plasmon lies under 5 eV.", "At 633 nm, depending on the polarisation, it reflects 42% across c and 46% along c, a contrast of 4 points.", "Between 0.5 and 5 eV, a small sphere of it in water absorbs with its most prominent peak at 3.11 eV, where its cross-section for each volume is 41 μm² per μm³ and ε is −0.55 + 4.9i for the polarisation that absorbs most. The sphere's plasmon needs ε₁ near −3.5 and a small ε₂.", "From 2.98 eV to 3.15 eV, ε₁ is negative for one polarisation and positive for another, and that is the widest of several such stretches. But to count as hyperbolic it has to be larger in size than ε₂ in both, and no such range is 0.05 eV wide. Within that stretch it comes nearest at 3.08 eV, where ε is 0.79 + 5.7i across c and −0.74 + 5.5i along c."]}, "run_times": {"this_property": ["r²SCAN+rVV10 single point with independent-particle optics (8 atoms, 300 k-points, 150-point k-mesh for the optics, 127 bands, k·p interpolation between the k-points): 84 s on 4 vCPUs (AMD EPYC)."]}}